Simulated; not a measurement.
{"formula": "Bi2S3", "space_group": "R-3c", "property": "electric field gradients and quadrupole couplings", "method": {"name": "r²SCAN+rVV10", "program": "dft", "known_error": "In our tests on 74 crystals, 83 quadrupole couplings of various elements lay typically 10% from the measured ones, and within 25% four times in five, though small ones can be far off."}, "notes": ["The gradients are for atoms at rest. Vzz is the tensor's principal value of largest size. A coupling is the size of eQVzz/h, for the isotope's tabulated quadrupole moment Q (Stone, IAEA, INDC(NDS)-0833, 2021, and for Bi arXiv:2503.19488). The gradients are calculated with harder PAW data than usual, which can change the gradients at elements other than Bi by about a tenth.", "Spin–orbit coupling is left out, which can move the gradients at and beside Bi. In our tests it moved some heavy elements' by next to nothing, and Bi's in Bi₂Se₃ by over half.", "The remaining notes are on the crystal's structure and ground state.", "Without spin–orbit coupling, the gap in r²SCAN+rVV10 of a compound of Pb, Bi or Po can be far wider than the real one, as it is in PbTe and Bi₂Te₃.", "With spin–orbit coupling a gap in r²SCAN+rVV10 is usually too narrow, so it needn't be nearer the real one than the gap without."], "values": {"sites": {"Bi": {"Vzz_1e21_V_per_m2": -0.64, "asymmetry": 0.0, "Vzz_axis": "along c", "isotope": "209Bi", "quadrupole_coupling_size_MHz": 6.49, "highest_NQR_line_MHz": 1.08}, "S": {"Vzz_1e21_V_per_m2": -6.07, "asymmetry": 0.1, "isotope": "33S", "quadrupole_coupling_size_MHz": 10.2, "highest_NQR_line_MHz": 5.1}}}, "structure": {"cell": {"a": 7.13, "c": 18.655}, "sites": [["Bi", "12c", 0, 0, 0.1493], ["S", "18e", 0.2929, 0, 0.25]], "relaxed_in": "r²SCAN+rVV10", "starting_structure": "a calculated one from the Open Quantum Materials Database"}, "ground_state": {"method": "r²SCAN+rVV10", "program": "dft", "energy_above_hull_meV_per_atom": 62, "magnetic_order": "none"}, "notes_on_the_results": {"notes": ["By Löwdin's projections, Bi's p orbital along the axis of Vzz holds 0.70 electrons, and the two across it 0.71 each on average. These counts move charge from anions to cations, so they compare only between sites with like neighbours, and to about 0.03 electron. In our tests an imbalance of under 0.2 electron followed the gradient poorly.", "The remaining notes are on the crystal's structure and ground state.", "The crystal lies 62 meV per atom above another structure of this formula, a measured one (COD 9003474) in space group Pnma."]}, "run_times": {"this_property": ["r²SCAN+rVV10 single point with electric field gradients (10 atoms, 162 k-points, 800 eV cutoff): 44 s on 4 vCPUs (AMD EPYC).", "r²SCAN+rVV10 single point (10 atoms, 162 k-points): 19 s on 4 vCPUs (AMD EPYC).", "Together these used 4.2 vCPU-minutes."]}}